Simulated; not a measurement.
{"formula": "C10H11BrO3", "space_group": "Cc", "property": "spin–orbit splittings at the band edges", "method": {"name": "r²SCAN with spin–orbit coupling", "program": "dft", "known_error": "In our tests on 11 semiconductors with no atom heavier than tellurium, r²SCAN's split-off energies were typically 5% under the measured ones (in Carrier and Wei, arXiv:cond-mat/0403409), while its gaps are usually too narrow, and its spin splittings have had only one test against measurement (Sakano et al., arXiv:1205.3005)."}, "notes": ["The bands, and so the gap, were made self-consistent with spin–orbit coupling, with no atom moved.", "Coordinates of k are in the reciprocal axes of the conventional cell.", "The remaining notes are on the crystal's structure and ground state.", "In a crystal of molecules, the gap in r²SCAN+rVV10 was typically 35 to 45% narrower than by G₀W₀ in our tests."], "values": {"r²SCAN_gap_without_the_coupling_eV": 3.91, "r²SCAN_gap_with_the_coupling_eV": 3.91, "valence_top_at": "near k = (0.33, 0, 0)", "conduction_bottom_at": "near k = (0.12, 0.04, 0)", "valence_spin_splitting_meV": 1, "conduction_spin_splitting_meV": 1}, "structure": {"cell": {"a": 4.989, "b": 24.707, "c": 7.859, "beta": 105.74}, "sites": [["C", "4a", 0, 0.0836, 0], ["C", "4a", 0.0548, 0.2468, 0.5728], ["C", "4a", 0.0327, 0.1276, 0.1146], ["C", "4a", 0.135, 0.084, 0.8661], ["C", "4a", 0.1555, 0.3982, 0.9397], ["C", "4a", 0.1995, 0.1716, 0.095], ["C", "4a", 0.2532, 0.4129, 0.7802], ["C", "4a", 0.2976, 0.263, 0.1334], ["C", "4a", 0.3032, 0.1268, 0.8467], ["C", "4a", 0.3372, 0.1707, 0.9623], ["H", "4a", 0.0014, 0.3659, 0.9123], ["H", "4a", 0.112, 0.2107, 0.5109], ["H", "4a", 0.0768, 0.4201, 0.6649], ["H", "4a", 0.11, 0.0498, 0.7767], ["H", "4a", 0.1226, 0.2751, 0.0219], ["H", "4a", 0.2284, 0.2595, 0.683], ["H", "4a", 0.3281, 0.3885, 0.0539], ["H", "4a", 0.3331, 0.2936, 0.2368], ["H", "4a", 0.3847, 0.4491, 0.8066], ["H", "4a", 0.4143, 0.1267, 0.7459], ["H", "4a", 0.3679, 0.4501, 0.5117], ["O", "4a", 0.2223, 0.2143, 0.2087], ["O", "4a", 0.4128, 0.3677, 0.7502], ["O", "4a", 0.5037, 0.212, 0.9388], ["Br", "4a", 0.4719, 0.0385, 0.5062]], "relaxed_in": "r²SCAN+rVV10", "starting_structure": "a measured one from the Crystallography Open Database"}, "ground_state": {"method": "r²SCAN+rVV10", "program": "dft", "energy_above_hull_meV_per_atom": 249, "magnetic_order": "none"}, "notes_on_the_results": {"notes": ["Without the coupling, neither edge is a threefold level that lies clear of the other bands, so no split-off energy is given.", "Spins at the valence edge: the band's two branches lie within 1 meV of each other. The edge is a valley away from the k-points at which time reversal makes them meet, so it has no linear coefficient.", "Spins at the conduction edge: the band's two branches lie 1.2 meV apart. The edge lies 0.164 Å⁻¹ from Γ, where time reversal makes them meet, and 1.6 meV lower than the band there. That is more than the splitting, so the edge has been moved by something else, and no linear coefficient describes it.", "The remaining notes are on the crystal's structure and ground state.", "Its volume ends 7% smaller than in the measured structure from which it began. The calculation leaves out thermal and zero-point expansion."]}, "run_times": {"this_property": ["r²SCAN single point, 2 runs (50 atoms): 11 s (36 k-points) and 28 s (135 k-points) on 16 vCPUs (AMD EPYC).", "r²SCAN single point with band energies, 3 runs (50 atoms, 36 k-points): from 17 s (bands at 17 k-points) to 32 s (bands at 83 k-points) on 16 vCPUs (AMD EPYC), summing to 74 s.", "r²SCAN+SOC single point with band energies (50 atoms, 36 k-points, with a search for the band edges over many further k-points): 2.2 min on 16 vCPUs (AMD EPYC).", "Together these used 65 vCPU-minutes."]}}